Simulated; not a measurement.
{"molecule": "IrCp(PMe3)", "what": "How (cyclopentadienyl)(trimethylphosphine)iridium ionises, takes up an electron and breaks into ions, in the gas", "formula": "C8H14IrP", "ligands": {"Cp": "cyclopentadienyl", "PMe3": "trimethylphosphine"}, "about": "Each species is calculated as one molecule in vacuum, in its lowest form found. Molecules are chosen to fill series, and some have never been made.", "series": ["The ions of MCp(PMe3), in the gas", "The ions of IrCpL (L neutral), in the gas", "Ions by the loss of Cp from MCp(PMe3), in the gas", "Ions by the loss of Cp from IrCpL (L neutral), in the gas", "Ions by the loss of PMe3 from MCp(PMe3), in the gas", "Ions by the loss of L from IrCpL (L neutral), in the gas"], "method": {"program": "PySCF 2.15.1, with density fitting. Our own code converges most of its orbitals, by direct minimisation, moves the atoms, and does some of its sums in a faster order.", "structures": "Relaxed in ωB97X-D3(BJ) and def2-TZVP (def2-SVP on C and H past 12 atoms), with core potentials beyond Kr, and with diffuse s and p functions for an anion. Differences of its forces gave the harmonic vibrations. Hirshfeld's charges and spins rest on spherical, spin-restricted Hartree–Fock atoms in their ground configurations, with fractional fillings.", "search": "A neutral's shapes, conformers and spins were searched with the learned potential OrbMol-v2, and then with DFT. Each ion was relaxed in its likely spins, first in def2-SVP, from the neutral's structure, from forms that the potential proposed and, with up to 8 atoms, from stretched and bent ones. It's the lowest form that any start reached, even if its bonds changed. Other isomers weren't searched for, and may lie lower.", "energies": "Differences of single points on those structures, with all electrons and scalar relativity (X2C), in x2c-TZVPPall with diffuse s, p and d functions (on H, x2c-TZVPall with a diffuse s). Each electronic state is the lowest found in ωB97X-D3(BJ), and the other methods start from it. Open shells are unrestricted, and so is a singlet where that was found to lower it. The main method is ωB97M-V, whose VV10 term is added after convergence, and B2GP-PLYP is a double hybrid. Each species has the spin that is lowest in ωB97M-V, unless all three other functionals put another lower. PBE0, and r²SCAN more so, tend to spread a hole or an extra electron too widely, which makes such ions too stable. An anion counts only if it holds its electron, in ωB97M-V and at its own structure, since the energy of one that doesn't depends on the basis.", "shared_terms": "Every method's value includes the same spin–orbit shift, from two-component X2C with Boettger's screening, in a split-valence basis, with 30% exact and 70% non-collinear Slater exchange, whose spin part is scaled where a transition metal's spin would otherwise change. In tests that scaling itself lowered a state by up to 0.14 eV (2% of an ionisation energy), and which states had it isn't recorded. The shift can also miss much of a degenerate level's lowering, which matters most in small radicals of heavy metals. Adiabatic values and thresholds are for 0 K, with the same unscaled zero-point energies. Vertical ones have none. An affinity is positive where the anion lies below the neutral.", "neutrals_whose_search_was_refined_in_PBE0-D3(BJ)_in_dft": ["IrCp(PMe3)", "Cp", "IrCp", "PMe3"]}, "checks_against_measurements": ["On 24 measured vertical ionisation energies of transition metals' compounds (d⁰ and d¹⁰ halides and oxides, metallocenes and two carbonyls), ωB97M-V is off by a mean of 0.22 eV (2.3%), which passes the limit of 5% that was set beforehand, as do its trends. It had no case like this one, so this counts as unchecked.", "On 23 measured adiabatic ionisation energies of transition metals' compounds (small oxides, carbonyls, Cp compounds and three monofluorides), ωB97M-V is off by a mean of 0.22 eV (2.9%), which passes the limit of 5% that was set beforehand, as do its trends. It had no case like this one, so this counts as unchecked.", "On 36 measured adiabatic electron affinities of transition metals' compounds (mostly oxides and carbonyls, with only two halides), ωB97M-V is off by a mean of 0.20 eV (9.8%), which passes the limit of 12% that was set beforehand, as do its trends. It had no case like this one, so this counts as unchecked.", "On 14 measured vertical detachment energies (two thirds of them of metal halides' closed-shell anions), ωB97M-V is off by a mean of 0.13 eV (2.7%), but that is too few to judge. It gave no value for 1 more. Its mean signed error is -2.0%, and its largest is 0.22 eV. Its differences between related molecules are 17% off, and 5 of the 5 that are clearly not zero have the right sign. The other methods' mean errors are PBE0-D3(BJ) 11.1% on 14, r²SCAN-D4 15.0% on 14, B2GP-PLYP-D3(BJ) 5.4% on 14, CCSD(T) 1.2% on 14.", "On 16 measured thresholds of dissociative ionisation (of halomethanes, three hydrides and three carbonyls), ωB97M-V is off by a mean of 0.25 eV (2.1%), which passes the limit of 3% that was set beforehand, as do its trends. It had no case like this one, so this counts as unchecked.", "Vertical affinities and the other thresholds have no check of their own."], "check_of_the_search": "120 of these molecules, of up to 25 atoms, were drawn at random and calculated again from other starts, with twice the search. Of 63 main-group ones, 59 kept their ionisation energies and adiabatic affinity within 0.05 eV (about 0.5% of an ionisation energy), and in 1 a value changed by over 0.2 eV or only one search found the ion. Of 57 with a transition metal, 54 kept their ionisation energies and adiabatic affinity within 0.05 eV (about 0.5% of an ionisation energy), and in none a value changed by over 0.2 eV or only one search found the ion.", "check_in_a_second_code": "Psi4 1.11 repeated ωB97M-V's single points for 56 small molecules drawn at random, from its own first guess and with no search for the electronic state. Of 99 adiabatic ionisation energies and affinities, 88 agree within 0.02 eV (about 0.2% of an ionisation energy, or 1% of an affinity), and 9 differ by over 0.1 eV. In 8 of those Psi4's total energies are the higher, as they would be if it stopped in a higher state. The median difference is 0.3 meV. ", "doubts": ["Some of these results are doubtful; see the notes after them."], "ionisation": {"vertical_ionisation_energy": {"eV": {"ωB97M-V": 5.97, "PBE0-D3(BJ)": 5.96, "r²SCAN-D4": 6.05, "B2GP-PLYP-D3(BJ)": 5.97}, "agreement": "They agree on its sign, and span 0.09 eV (2% of ωB97M-V's).", "of_which_eV": {"spin–orbit": -0.13}}, "adiabatic_ionisation_energy": {"eV": {"ωB97M-V": 5.75, "PBE0-D3(BJ)": 5.72, "r²SCAN-D4": 5.84, "B2GP-PLYP-D3(BJ)": 5.72}, "agreement": "They agree on its sign, and span 0.12 eV (2% of ωB97M-V's).", "of_which_eV": {"zero-point": 0.02, "spin–orbit": -0.04}}, "the_ion's_relaxation_from_the_neutral's_structure_in_ωB97M-V_eV": -0.33, "the_orbital_that_is_emptied_in_ωB97M-V": {"percent_on": {"Ir 5d": 36, "C 2p": 29, "Ir 6s": 25, "beyond the free atoms' filled and partly filled shells": 6}, "rms_radius_Å": 1.9, "without_that_electron_it_is_a": "doublet"}}, "attachment": {"vertical_electron_affinity": {"eV": {"ωB97M-V": 0.35, "PBE0-D3(BJ)": 0.33, "r²SCAN-D4": 0.36, "B2GP-PLYP-D3(BJ)": 0.64}, "agreement": "They agree on its sign, and span 0.31 eV (89% of ωB97M-V's).", "of_which_eV": {"spin–orbit": 0.05}}, "adiabatic_electron_affinity": {"eV": {"ωB97M-V": 0.66, "PBE0-D3(BJ)": 0.65, "r²SCAN-D4": 0.72, "B2GP-PLYP-D3(BJ)": 0.95}, "agreement": "They agree on its sign, and span 0.30 eV (45% of ωB97M-V's).", "of_which_eV": {"zero-point": 0.09, "spin–orbit": -0.02}}, "anion's_vertical_detachment_energy": {"eV": {"ωB97M-V": 0.89, "PBE0-D3(BJ)": 0.86, "r²SCAN-D4": 0.9, "B2GP-PLYP-D3(BJ)": 1.17}, "agreement": "They agree on its sign, and span 0.31 eV (35% of ωB97M-V's).", "of_which_eV": {"spin–orbit": -0.03}}, "the_ion's_relaxation_from_the_neutral's_structure_in_ωB97M-V_eV": -0.29, "the_extra_electron's_orbital_in_the_relaxed_anion_in_ωB97M-V": {"percent_on": {"Ir 5d": 58, "C 2p": 28, "P 3p": 6, "beyond the free atoms' filled and partly filled shells": 6}, "rms_radius_Å": 1.9, "without_that_electron_it_is_a": "triplet"}}, "breaking": {"a_threshold_is": "The least energy that an electron has to bring, for two parts at rest in their lowest forms. An ion can appear later than that, since no barrier or rate of breaking is calculated, and attachment happens only at the molecule's resonances, which aren't calculated either. A negative threshold means that the step gives out energy. To break a bond into neutrals or an ion pair, an electron usually has to excite the molecule first, which can take several eV more than the energy given. Only the breaks that are listed were calculated, and another, such as one within a ligand or the loss of H2 or HX, may need less.", "breaks": [{"parts": [{"species": "Ir(PMe3)", "name": "(trimethylphosphine)iridium", "spins": {"Ir(PMe3)": "doublet", "Ir(PMe3)⁺": "triplet", "Ir(PMe3)⁻": "singlet"}, "in_ωB97M-V_eV": {"adiabatic ionisation energy": 6.53, "adiabatic electron affinity": -0.16}}, {"species": "Cp", "name": "cyclopentadienyl radical", "spins": {"Cp": "doublet", "Cp⁺": "triplet", "Cp⁻": "singlet"}, "in_ωB97M-V_eV": {"adiabatic ionisation energy": 8.32, "adiabatic electron affinity": 1.78}}], "thresholds": [{"bond dissociation energy at 0 K": "IrCp(PMe3) → Ir(PMe3) + Cp", "eV": {"ωB97M-V": 3.22, "PBE0-D3(BJ)": 3.18, "r²SCAN-D4": 3.15, "B2GP-PLYP-D3(BJ)": 3.19}, "agreement": "They agree on its sign, and span 0.07 eV (2% of ωB97M-V's).", "of_which_eV": {"zero-point": -0.16, "spin–orbit": -0.13}}, {"dissociative ionisation": "e⁻ + IrCp(PMe3) → Ir(PMe3)⁺ + Cp + 2 e⁻", "eV": {"ωB97M-V": 9.75, "PBE0-D3(BJ)": 9.71, "r²SCAN-D4": 9.8, "B2GP-PLYP-D3(BJ)": 9.98}, "agreement": "They agree on its sign, and span 0.27 eV (3% of ωB97M-V's).", "of_which_eV": {"zero-point": -0.16, "spin–orbit": -0.18}, "dissociation_energy_of_IrCp(PMe3)⁺_into_these_in_ωB97M-V_eV": 4.0}, {"dissociative ionisation": "e⁻ + IrCp(PMe3) → Ir(PMe3) + Cp⁺ + 2 e⁻", "eV": {"ωB97M-V": 11.53, "PBE0-D3(BJ)": 11.43, "r²SCAN-D4": 11.35, "B2GP-PLYP-D3(BJ)": 11.38}, "agreement": "They agree on its sign, and span 0.18 eV (2% of ωB97M-V's).", "of_which_eV": {"zero-point": -0.08, "spin–orbit": -0.13}, "dissociation_energy_of_IrCp(PMe3)⁺_into_these_in_ωB97M-V_eV": 5.78}, {"dissociative attachment": "e⁻ + IrCp(PMe3) → Ir(PMe3)⁻ + Cp", "eV": {"ωB97M-V": 3.38, "PBE0-D3(BJ)": 3.11, "r²SCAN-D4": 2.96, "B2GP-PLYP-D3(BJ)": 2.82}, "agreement": "They agree on its sign, and span 0.56 eV (17% of ωB97M-V's).", "of_which_eV": {"zero-point": -0.2, "spin–orbit": 0.17}, "dissociation_energy_of_IrCp(PMe3)⁻_into_these_in_ωB97M-V_eV": 4.03}, {"dissociative attachment": "e⁻ + IrCp(PMe3) → Ir(PMe3) + Cp⁻", "eV": {"ωB97M-V": 1.43, "PBE0-D3(BJ)": 1.45, "r²SCAN-D4": 1.46, "B2GP-PLYP-D3(BJ)": 1.36}, "agreement": "They agree on its sign, and span 0.10 eV (7% of ωB97M-V's).", "of_which_eV": {"zero-point": -0.16, "spin–orbit": -0.13}, "dissociation_energy_of_IrCp(PMe3)⁻_into_these_in_ωB97M-V_eV": 2.09}, {"ion pair": "e⁻ + IrCp(PMe3) → Ir(PMe3)⁺ + Cp⁻ + e⁻", "eV": {"ωB97M-V": 7.97, "PBE0-D3(BJ)": 7.98, "r²SCAN-D4": 8.11, "B2GP-PLYP-D3(BJ)": 8.14}, "agreement": "They agree on its sign, and span 0.17 eV (2% of ωB97M-V's).", "of_which_eV": {"zero-point": -0.15, "spin–orbit": -0.18}}]}, {"parts": [{"species": "IrCp", "name": "(cyclopentadienyl)iridium", "spins": {"IrCp": "triplet", "IrCp⁺": "doublet", "IrCp⁻": "quartet"}, "in_ωB97M-V_eV": {"adiabatic ionisation energy": 6.4, "adiabatic electron affinity": 1.08}}, {"species": "PMe3", "name": "trimethylphosphine", "spins": {"PMe3": "singlet", "PMe3⁺": "doublet"}, "in_ωB97M-V_eV": {"adiabatic ionisation energy": 7.79}, "notes": ["No form of PMe3⁻ was found that holds its electron and lies less than 1 eV above PMe3, in ωB97X-D3(BJ) and without zero-point energy."]}], "thresholds": [{"bond dissociation energy at 0 K": "IrCp(PMe3) → IrCp + PMe3", "eV": {"ωB97M-V": 2.85, "PBE0-D3(BJ)": 3.0, "r²SCAN-D4": 3.06, "B2GP-PLYP-D3(BJ)": 3.13}, "agreement": "They agree on its sign, and span 0.28 eV (10% of ωB97M-V's).", "of_which_eV": {"zero-point": -0.1, "spin–orbit": -0.08}}, {"dissociative ionisation": "e⁻ + IrCp(PMe3) → IrCp⁺ + PMe3 + 2 e⁻", "eV": {"ωB97M-V": 9.25, "PBE0-D3(BJ)": 9.44, "r²SCAN-D4": 9.66, "B2GP-PLYP-D3(BJ)": 9.48}, "agreement": "They agree on its sign, and span 0.41 eV (4% of ωB97M-V's).", "of_which_eV": {"zero-point": -0.08, "spin–orbit": -0.08}, "dissociation_energy_of_IrCp(PMe3)⁺_into_these_in_ωB97M-V_eV": 3.5}, {"dissociative ionisation": "e⁻ + IrCp(PMe3) → IrCp + PMe3⁺ + 2 e⁻", "eV": {"ωB97M-V": 10.65, "PBE0-D3(BJ)": 10.58, "r²SCAN-D4": 10.57, "B2GP-PLYP-D3(BJ)": 10.81}, "agreement": "They agree on its sign, and span 0.24 eV (2% of ωB97M-V's).", "of_which_eV": {"zero-point": -0.11, "spin–orbit": -0.08}, "dissociation_energy_of_IrCp(PMe3)⁺_into_these_in_ωB97M-V_eV": 4.9}, {"dissociative attachment": "e⁻ + IrCp(PMe3) → IrCp⁻ + PMe3", "eV": {"ωB97M-V": 1.77, "PBE0-D3(BJ)": 1.9, "r²SCAN-D4": 1.86, "B2GP-PLYP-D3(BJ)": 2.0}, "agreement": "They agree on its sign, and span 0.23 eV (13% of ωB97M-V's).", "of_which_eV": {"zero-point": -0.11, "spin–orbit": -0.01}, "dissociation_energy_of_IrCp(PMe3)⁻_into_these_in_ωB97M-V_eV": 2.43}, {"ion pair": "e⁻ + IrCp(PMe3) → IrCp⁻ + PMe3⁺ + e⁻", "eV": {"ωB97M-V": 9.57, "PBE0-D3(BJ)": 9.47, "r²SCAN-D4": 9.37, "B2GP-PLYP-D3(BJ)": 9.68}, "agreement": "They agree on its sign, and span 0.31 eV (3% of ωB97M-V's).", "of_which_eV": {"zero-point": -0.13, "spin–orbit": -0.01}}]}], "notes": ["In ωB97M-V the lowest dissociative ionisation here is e⁻ + IrCp(PMe3) → IrCp⁺ + PMe3 + 2 e⁻, at 9.25 eV. It's the lowest in the other methods too.", "In ωB97M-V the lowest dissociative attachment here is e⁻ + IrCp(PMe3) → Ir(PMe3) + Cp⁻, at 1.43 eV. It's the lowest in the other methods too."]}, "structures": [{"species": "IrCp(PMe3)", "spin": "triplet", "⟨S²⟩_in_ωB97M-V": 2.01, "spins_relaxed": ["singlet", "triplet"], "electronic_energies_of_other_low_spins_over_this_one_eV": {"singlet": {"ωB97M-V": 0.21, "PBE0-D3(BJ)": 0.2, "r²SCAN-D4": 0.2, "B2GP-PLYP-D3(BJ)": 0.16, "note": "This is a mixture of spins (⟨S²⟩ is 0.82 in ωB97M-V), so the pure singlet's gap may differ much. It's probably about twice as large."}}, "in_ωB97X-D3(BJ)": {"parts": [{"part": "Ir", "count": 1, "Hirshfeld_charge_e": -0.11, "Hirshfeld_spin": 1.5}, {"part": "Cp", "count": 1, "distances_Å": {"Ir–C": [2.238, 2.254, 2.254, 2.279, 2.279]}, "Hirshfeld_charge_e": -0.09, "Hirshfeld_spin": 0.35}, {"part": "PMe3", "count": 1, "distances_Å": {"Ir–P": 2.225}, "Hirshfeld_charge_e": 0.19, "Hirshfeld_spin": 0.15}], "angles_degrees": {"Cp–Ir–P": [139]}, "zero_point_energy_eV": 5.439, "atoms_Å": "Ir 0.000 0.000 0.000; C 1.146 -0.458 1.886; C 0.366 0.713 2.133; C 0.807 1.737 1.234; C 1.860 1.198 0.433; C 2.071 -0.163 0.831; H 1.066 -1.403 2.422; H -0.410 0.814 2.891; H 0.426 2.756 1.186; H 2.418 1.737 -0.332; H 2.834 -0.835 0.440; C -2.399 0.983 -2.307; P -2.107 0.370 -0.612; C -2.961 1.627 0.394; C -3.270 -1.034 -0.527; H -3.469 1.163 -2.494; H -1.838 1.917 -2.452; H -2.021 0.243 -3.027; H -3.999 1.781 0.061; H -2.958 1.305 1.446; H -2.410 2.576 0.324; H -3.282 -1.427 0.500; H -4.289 -0.735 -0.819; H -2.919 -1.834 -1.194"}}, {"species": "IrCp(PMe3)⁺", "spin": "doublet", "⟨S²⟩_in_ωB97M-V": 0.76, "spins_relaxed": ["doublet", "quartet"], "starts_relaxed": {"by the learned potential": 32, "by DFT": 4}, "in_ωB97X-D3(BJ)": {"parts": [{"part": "Ir", "count": 1, "Hirshfeld_charge_e": 0.21, "Hirshfeld_spin": 0.67}, {"part": "Cp", "count": 1, "distances_Å": {"Ir–C": [2.105, 2.127, 2.245, 2.255, 2.256]}, "Hirshfeld_charge_e": 0.32, "Hirshfeld_spin": 0.25}, {"part": "PMe3", "count": 1, "distances_Å": {"Ir–P": 2.289}, "Hirshfeld_charge_e": 0.47, "Hirshfeld_spin": 0.08}], "angles_degrees": {"Cp–Ir–P": [135]}, "zero_point_energy_eV": 5.463, "atoms_Å": "Ir 0.000 0.000 0.000; C 1.086 -0.745 1.818; C 0.084 0.243 2.090; C 0.497 1.489 1.435; C 1.727 1.233 0.762; C 2.043 -0.150 0.945; H 1.082 -1.777 2.167; H -0.770 0.124 2.756; H -0.004 2.453 1.520; H 2.294 1.949 0.167; H 2.902 -0.662 0.508; C -2.500 0.774 -2.242; P -2.202 0.378 -0.500; C -2.919 1.758 0.423; C -3.288 -1.029 -0.153; H -3.574 0.933 -2.420; H -1.950 1.685 -2.518; H -2.155 -0.054 -2.880; H -3.982 1.875 0.167; H -2.832 1.573 1.504; H -2.385 2.686 0.176; H -3.229 -1.286 0.914; H -4.330 -0.784 -0.412; H -2.967 -1.901 -0.740"}}, {"species": "IrCp(PMe3)⁻", "spin": "doublet", "⟨S²⟩_in_ωB97M-V": 0.76, "spins_relaxed": ["doublet", "quartet"], "starts_relaxed": {"by the learned potential": 28, "by DFT": 3}, "in_ωB97X-D3(BJ)": {"parts": [{"part": "Ir", "count": 1, "Hirshfeld_charge_e": -0.25, "Hirshfeld_spin": 0.74}, {"part": "Cp", "count": 1, "distances_Å": {"Ir–C": [2.27, 2.271, 2.297, 2.323, 2.33]}, "Hirshfeld_charge_e": -0.53, "Hirshfeld_spin": 0.14}, {"part": "PMe3", "count": 1, "distances_Å": {"Ir–P": 2.134}, "Hirshfeld_charge_e": -0.22, "Hirshfeld_spin": 0.12}], "angles_degrees": {"Cp–Ir–P": [151]}, "zero_point_energy_eV": 5.349, "atoms_Å": "Ir 0.000 0.000 0.000; C 0.031 -0.629 -2.209; C 1.272 -1.059 -1.630; C 0.950 -1.978 -0.583; C -0.481 -2.147 -0.556; C -1.049 -1.340 -1.592; H -0.069 0.081 -3.032; H 2.270 -0.747 -1.936; H 1.666 -2.507 0.047; H -1.029 -2.826 0.098; H -2.103 -1.274 -1.860; C 1.279 0.278 3.198; P -0.101 0.678 2.021; C -0.219 2.492 2.357; C -1.492 0.116 3.117; H 2.208 0.713 2.799; H 1.102 0.647 4.224; H 1.403 -0.816 3.220; H -0.267 2.713 3.438; H -1.119 2.885 1.861; H 0.659 2.989 1.918; H -2.440 0.442 2.664; H -1.419 0.500 4.151; H -1.490 -0.985 3.135"}}], "notes_on_the_results": {"doubts": ["The triplet of Ir(PMe3)⁻ lies too close to its singlet to be sure of its spin."]}, "run_times": ["ωB97X-D3(BJ) relaxations of a neutral species, with its vibrations, and its single points in four functionals and with spin–orbit coupling, and its ions at that structure, its Hartree–Fock orbitals and its dipole in small fields, in PySCF (24 atoms): 2,687 s on 16 vCPUs (AMD EPYC).", "search over the ions' shapes, conformers and spins, with the learned potential OrbMol-v2, 5 runs (10 to 24 atoms): 28 to 127 s each on 4 vCPUs (AMD EPYC, Intel Xeon).", "ωB97X-D3(BJ) relaxations of a cation, with its vibrations, and its single points in four functionals and with spin–orbit coupling, in PySCF (24 atoms): 1,724 s on 16 vCPUs (AMD EPYC).", "ωB97X-D3(BJ) relaxations of an anion, with its vibrations, and its single points in four functionals and with spin–orbit coupling, in PySCF (24 atoms): 2,491 s on 16 vCPUs (AMD EPYC).", "search over shapes, conformers and spins, with the learned potential OrbMol-v2 (14 atoms): 42 s on 4 vCPUs (AMD EPYC).", "ωB97X-D3(BJ) relaxations of a neutral species, with its vibrations, and its single points in four functionals and with spin–orbit coupling, and its ions at that structure, its Hartree–Fock orbitals and its dipole in small fields, in PySCF, 2 runs (11 to 14 atoms): 1,175 to 1,460 s each on 8 vCPUs (AMD EPYC, Intel Xeon).", "ωB97X-D3(BJ) relaxations of a cation, with its vibrations, and its single points in four functionals and with spin–orbit coupling, in PySCF, 2 runs (11 to 14 atoms): 785 to 1,008 s each on 8 vCPUs (AMD EPYC).", "ωB97X-D3(BJ) relaxations of an anion, with its vibrations, and its single points in four functionals and with spin–orbit coupling, in PySCF, 2 runs (11 to 14 atoms): 900 to 1,280 s each on 8 vCPUs (AMD EPYC).", "ωB97X-D3(BJ) relaxations of a neutral species, with its vibrations, and its single points in four functionals and with spin–orbit coupling, and its ions at that structure, its Hartree–Fock orbitals and its dipole in small fields, in PySCF, 2 runs (10 to 13 atoms): 248 to 519 s each on 4 vCPUs (AMD EPYC).", "ωB97X-D3(BJ) relaxations of a cation, with its vibrations, and its single points in four functionals and with spin–orbit coupling, in PySCF, 2 runs (10 to 13 atoms): 298 to 537 s each on 4 vCPUs (AMD EPYC).", "ωB97X-D3(BJ) relaxations of an anion, with its vibrations, and its single points in four functionals and with spin–orbit coupling, in PySCF (10 atoms): 441 s on 4 vCPUs (AMD EPYC).", "ωB97X-D3(BJ) relaxations of an anion, in PySCF (13 atoms): 48 s on 4 vCPUs (AMD EPYC)."]}